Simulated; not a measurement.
{"formula": "Sn2O(CN2)", "space_group": "Pccn", "property": "dielectric response", "method": {"name": "r²SCAN perturbation theory, at 0 K", "program": "dft", "known_error": "In our tests against measurements, in r²SCAN, electronic permittivities of main-group and closed-shell compounds were typically 4% too high (65 crystals), and static ones from 20 to 40 were 16% off (20, mostly measured at room temperature)."}, "notes": ["The indices and the reflectance, at normal incidence, hold well below the gap and above the vibrations, and the polarisability is by Clausius and Mossotti's relation. A single permittivity is a mean over directions, and the single index and the reflectance follow from the mean electronic permittivity. The principal indices are listed lowest first, and the birefringence is their spread.", "Tensors have x along a and y in the plane of a and b, and a Born tensor is that of the atom at its site's listed position, with a row for each direction of the field.", "The listed frequencies are harmonic, at Γ and transverse, with each degenerate set given once. Stability away from Γ wasn't calculated.", "The values leave out spin–orbit coupling.", "The remaining notes are on the crystal's structure and ground state.", "The gap in r²SCAN is typically 20 to 30% too narrow, by our tests."], "structure": {"cell": {"a": 5.46, "b": 13.506, "c": 5.561}, "sites": [["Sn", "8e", 0.0476, 0.1505, 0.4651], ["C", "4a", 0, 0, 0], ["O", "4c", 0.25, 0.25, 0.2504], ["N", "8e", 0.1231, 0.0665, 0.0874]], "relaxed_in": "r²SCAN", "starting_structure": "a calculated one from the Materials Cloud three-dimensional crystals database, as copied in the data set Massive Atomic Diversity"}, "values": {"static_permittivity": 34.7, "electronic_permittivity": 5.66, "ionic_permittivity": 29.1, "refractive_index": 2.38, "principal_refractive_indices": [2.27, 2.318, 2.542], "birefringence": 0.272, "reflectance_below_the_gap": 0.167, "electronic_polarisability_Å3_per_formula_unit": 14.9, "static_permittivity_tensor": [[12.5, 0, 0], [0, 69.5, 0], [0, 0, 22.3]], "electronic_permittivity_tensor": [[5.37, 0, 0], [0, 6.46, 0], [0, 0, 5.15]], "born_charges_e": [{"site": "Sn", "mean": 3.13, "tensor": [[2.9, 0.25, 0.42], [0.25, 3.26, 0.49], [0.3, 0.08, 3.22]]}, {"site": "C", "mean": 1.98, "tensor": [[1.8, 2.84, 1.86], [2.55, 3.88, 1.97], [1.33, 0.87, 0.24]]}, {"site": "O", "mean": -2.72, "tensor": [[-2.07, -0.08, 0], [-0.27, -3.04, 0], [0, 0, -3.04]]}, {"site": "N", "mean": -2.76, "tensor": [[-2.77, -2.11, -0.63], [-2.08, -3.69, -1.54], [0, -0.57, -1.83]]}], "infrared_active_frequencies_cm-1": [41, 59, 88, 98, 105, 113, 123, 150, 154, 193, 200, 243, 261, 283, 292, 324, 334, 367, 516, 539, 581, 585, 587, 675, 675, 676, 2025, 2083, 2163], "permittivity_that_each_adds": [14.6, 0.89, 0.06, 1.43, 1.73, 1.44, 3.66, 0.11, 0.02, 0.02, 2.04, 0.02, 0.1, 0.83, 0.15, 0.99, 0.24, 0.21, 0.09, 0.18, 0.0, 0.0, 0.01, 0.02, 0.0, 0.01, 0.1, 0.16, 0.01], "other_optical_frequencies_cm-1": [39, 45, 60, 71, 76, 79, 80, 100, 105, 114, 135, 152, 153, 157, 164, 169, 171, 189, 202, 207, 241, 271, 279, 279, 290, 330, 349, 356, 358, 509, 512, 518, 566, 581, 676, 1342, 1342, 1344, 1344, 2029], "highest_polar_longitudinal_frequency_cm-1": 2170}, "ground_state": {"method": "r²SCAN", "program": "dft", "energy_above_hull_meV_per_atom": 78, "magnetic_order": "none"}, "notes_on_the_results": {"notes": ["Of the 29.1 that the ions add to the mean permittivity, 14.6 comes from the vibration at 41 cm⁻¹ (kinetic energy 93% Sn) and 3.66 from that at 123 cm⁻¹ (44% N, 22% O, 18% C and 15% Sn). The polar vibrations' mean frequency, weighted by what each adds and taken over inverse squares, is 55 cm⁻¹.", "The lowest optical vibration's kinetic energy is 76% Sn and 17% N, and the highest one's 70% C and 30% N.", "The structure's symmetry forbids piezoelectricity."]}, "run_times": {"this_property": ["r²SCAN DFPT Γ-point phonons, permittivity and Born charges with their ground state (24 atoms, 40 k-points, further k-points of its own for the field's response): 1.8 min on 16 vCPUs (AMD EPYC).", "r²SCAN DFPT Γ-point phonons with their ground state (24 atoms, 168 k-points): 3.5 min on 16 vCPUs (AMD EPYC).", "Together these used 86 vCPU-minutes."]}}